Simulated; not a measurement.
{"defect": "a dangling bond on Ga, backed by three N", "passivant": "Ge in place of the Ga", "place": "0.6 Å into the GaN from interface 1, the Ga face, (0001), of GaN under Si₃N₄", "stack": "Si₃N₄ on the polar faces of GaN", "series": ["one dangling bond's passivants (at H160, a dangling bond on Ga, backed by three N) in a stack of Si₃N₄ on the polar faces of GaN, by the passivant", "Ge in place of the Ga on the dangling bonds in a stack of Si₃N₄ on the polar faces of GaN", "Ge in place of the X (X is the site's own atom), at the dangling bond that H160 leaves in a stack of Si₃N₄ on the polar faces of Al₀.₂₅Ga₀.₇₅N, and in stacks of the same bonding, by the channel's share of Al"], "model": "The clean cell has 292 atoms and is 11.5 × 11.5 Å in the plane. It repeats 12 Å of GaN and 11 Å of amorphous Si₃N₄, with no vacuum. In the plane the GaN has r²SCAN's lattice constant (a = 3.184 Å). The film is one small network of about 3.0 g/cm³, which stands in for the glass. 10% of its atoms are H, which its band edges and permittivity leave out. Interface 1 has 13 Ga–N bonds to the film. Interface 2 has seven N–Si bonds to the film, with three threefold N atoms left unbonded to it. Both faces' bonding was chosen by counting electrons, to fill every bond and to offset the crystal's polarisation. In r²SCAN the highest filled level, which lies mostly on N in the film, is 0.4 eV over the channel's valence edge. The cell has one twofold N atom, five fourfold N atoms and one fivefold Si atom. The cell is one of 48 networks that were annealed by switching bonds under a model of springs, with 21 H atoms on chosen sorts of site. The learned potential PET-MAD relaxed the lowest, and r²SCAN chose among eight for a low energy, a clean gap, a small field in the channel and a usual density. The cell was aged until 47 anneals and pushes with PET-MAD proposed nothing that r²SCAN put 0.01 eV lower. r²SCAN then relaxed its atoms and its period. A real interface has many local structures, and this is only one.", "method": "Plane-wave PAW DFT in our DFT code, with waves that fade out about a cutoff of 510 eV and end at 561, the one k-point (¼, ¼, ¼) and 0.01 eV of Gaussian smearing. The meta-GGA r²SCAN and the screened hybrid HSE06 each relaxed all the atoms, at a fixed lattice. The learned potential PET-MAD, which knows no charge, relaxed 12 starts of the bare defect and 17 with the passivant, and proposed their forms. Rough neutral single points, and then the relaxed states' orbitals, suggested which charges could be stable with the Fermi level between about 0.0 and 4.8 eV on HSE06's scale below. No charge past ±4 was tried, nor past ±2 in a cell that differs from the clean one only by an O atom or an added H. r²SCAN relaxed the likeliest forms, and any that were built by rule, with the charge +1, 0 or −1 when bare and +2, +1, 0, −1 or −2 with the passivant. HSE06 relaxed the lowest of them, and further starts. Each charge's lowest state was then solved again with a free spin and a search for lower electronic states. A charge counts only if it stays at the defect, and its periodic images are removed by this study's own solution of Komsa and Pasquarello's model for layered dielectrics. The single points are only of the charges that HSE06 holds. So small a cell can't show a shallow level. A layer's band edges are calculated apart, in the same functional on a k-mesh, and lined up by the potential at its inner atoms. They are the bulk material's, and lack a thin layer's confinement, though a monolayer's are those of the lone sheet. A crystal's have r²SCAN's shift from spin–orbit coupling, which nothing else has, and a glass's lie in the tails of its bands. No energy has vibrations or temperature.", "known_errors": "Against 10 measured activation energies of H₂'s reaction with dangling bonds and of the H's loss, with zero-point terms, HSE06 was 0.35 eV off on average (16% of their size). That missed our marks, but beat predicting no change between like cases. The others' mean misses were: HISS 0.36 eV (17%), r²SCAN 0.39 eV (18%). At the Si and Ge of a channel, its barriers counted from H₂ in the gas were on average 0.33 eV too low (21%), and its energies to free an H atom 0.48 eV too high (18%). Some of the measured barriers count from H₂ dissolved in the oxide, which could move that first error by 0.1 eV (6%) either way. Those are all in Si, SiGe, SiC or SiO₂, and no other material's, passivant's or step's energy was checked. r²SCAN's anharmonic X–H stretches were on average 2.6% from 12 measured ones, some of them on free surfaces. That failed our check, as it did no better between like cases than predicting no change. Against 10 measured levels of dangling bonds at Si and SiC under SiO₂, HSE06 was 0.58 eV off on average (28% of the gap). That failed our check, as it did no better between like cases than predicting no change. On Si its +1/0 levels were on average 0.31 eV too low (28%), and its 0/−1 levels 0.13 eV too high (12%). On SiC those of a C adatom over a second-layer C, which may not be the measured centre, were 2.01 eV too high (62%). On the hollow site, which was tried afterwards, its +1/0 level was 0.43 eV too low (13%), and its 0/−1 level 0.92 eV too high (28%). Against 46 measured levels of main-group defects in bulk crystals, placed in the middle of such stacks' channels, HSE06 gave a value for 43, and was 0.13 eV off on average (7% of the gap). That missed our marks, but beat predicting no change between like cases. Against 24 measured levels of transition metals placed likewise, HSE06 was 0.18 eV off on average (13% of the gap). That passed our check. Against 9 measured levels in insulators, which are less surely assigned, HSE06 gave a value for 7, and was 0.54 eV off on average (8% of the insulator's calculated gap), mostly too low. That missed our marks, but beat predicting no change between like cases. Against 36 measured valence offsets at insulators, HSE06 was 0.73 eV off on average (36% of their size), mostly too low. That missed our marks, but beat predicting no change between like cases. HSE06's isotropic hyperfine couplings were a median of 22% from 9 measured ones. That missed our marks, but beat predicting no change between like cases. This stack's HSE06 barrier for holes from amorphous Si₃N₄ into GaN, at its (0001) face, is 0.10 eV (23%) over the median of 4 laboratories' measurements, which span 1.6 eV. This stack's HSE06 barrier for holes from GaN into amorphous Si₃N₄, at its (000-1) face, is 0.51 eV (11% of the latter layer's calculated gap) under the median of 2 laboratories' measurements. At the nitride's K centre (a dangling bond on Si with three N behind it), HSE06 had the neutral's spin on that Si, as measured, at 6 of 6 sites, and the measured negative U at 2 of 6 sites (with no value at 1). The mean of its two levels was 1.22 eV too low (27% of the gap). This is no independent check. A 4×4 k-mesh moved r²SCAN's formation energies of seven defects by up to 0.03 eV (about 1%) in a stack on Si that is 12 Å wide, and a Si vacancy's by 0.18 eV (about 5%) in one of 11 Å. The search for forms had one round unless the method says two, and it can miss a lower one, above all in a glass. After one round, a harder search put some charge over 0.1 eV lower in r²SCAN in 18 of 70 random defects, by 0.55 eV on average (19% of those formation energies) and up to 1.3. After two, a third round did so in 8 of 50 others, by 0.47 eV on average (23% of those formation energies) and up to 1.0. A state with fewer than two unpaired electrons had our DFT code's light search for lower electronic states, and its standard one lowered none of 180 such states. In 139 defects, VASP's r²SCAN levels on the same structures differed by 0.02 eV on average (0.8% of the first layer's HSE06 gap). In 73 cases drawn at random, a wider search from another seed found a passivated form over 0.1 eV lower in r²SCAN for 21, by up to 3.44 eV (74% of its binding energy). In 69 cases, VASP's r²SCAN binding energy on the same structures differed by 0.03 eV on average (0.5%).", "notes": ["Where a charge has rebonded, that goes into its binding and reaction energies too.", "In HSE06 the valence band of amorphous Si₃N₄ reaches into the gap of GaN, to 0.53 eV, so a level or a Fermi level under that lies in that band.", "Bare: In HSE06's charge −1 every held start rebonded, so that the defect left the site at which it was made, or spread into the glass. A level to a charge that stayed includes that rearrangement, which needn't be undone when the carrier returns."], "conventions": "Edges, levels and orbitals count from each functional's own valence edge of GaN, where that layer comes nearest to the bare defect. A built-in field makes that edge vary with depth, which moves any energy that changes the charge. A binding energy is what it takes to remove the passivant, and a reaction energy is negative where passivation gives energy off. A solid element has its r²SCAN structure, a dense k-mesh, and no spin unless it's Cr, Mn, Fe, Co or Ni. A hybrid's energy for a metal is a doubtful zero, as the program often warned there of an unstable state, and its search lowered Co and Ni by 0.1 to 0.3 eV an atom. An energy at an edge or at mid-gap has the Fermi level there in GaN, and each defect in its lowest held charge. Atoms keep their numbers in the clean stack, added ones follow those, and z runs across the layers. Each near atom is at its periodic image nearest the defect, so a bond may cross the cell's edge. An IAO charge is an atom's charge in our DFT code's intrinsic atomic orbitals.", "band_edges_eV": {"HSE06": {"GaN": {"valence": 0.0, "conduction": 3.21}, "amorphous Si₃N₄": {"valence": 0.53, "conduction": 4.98}}, "HISS": {"GaN": {"valence": 0.0, "conduction": 4.06}, "amorphous Si₃N₄": {"valence": 0.43, "conduction": 5.71}}, "TASK": {"GaN": {"valence": 0.0, "conduction": 3.11}, "amorphous Si₃N₄": {"valence": 0.61, "conduction": 5.12}}, "r²SCAN": {"GaN": {"valence": 0.0, "conduction": 2.36}, "amorphous Si₃N₄": {"valence": 0.59, "conduction": 4.15}}, "G₀W₀ from HSE06, in the bulk crystal, on HSE06's scale, with no like correction to the defect's levels": {"known_error": "G₀W₀'s edges aren't shown to be better than the hybrids'. It has no vertex terms or vibrations, its gap of Si is 1.41 eV, or 26% over the 1.12 measured at room temperature, and a start from r²SCAN made seven crystals' gaps 6 to 15% narrower.", "GaN": {"valence": -0.8, "conduction": 3.11}}}, "reaction_energy_at_mid-gap_eV": {"exchanging atoms with Ge and α-Ga": {"HSE06": 1.03, "HISS": 1.22, "r²SCAN": 0.8}}, "effect on the gap of GaN": {"bare, it has a deep level in the gap, with a charge that has rebonded; with the passivant, it has a deep level in the gap": ["HSE06", "HISS", "TASK", "r²SCAN"]}, "lowest_held_charges_as_the_Fermi_level_rises_through_that_gap": {"bare": {"HSE06": ["+1", "−1"], "HISS": ["+1", "−1"], "TASK": ["+1", "−1"], "r²SCAN": ["+1", "−1"]}, "passivated": {"HSE06": ["+2", "+1", "0"], "HISS": ["+2", "+1", "0"], "TASK": ["+2", "+1", "0"], "r²SCAN": ["+2", "+1", "0"]}}, "charge_transition_levels_eV": {"bare": {"+1/0, which are never the lowest together in HSE06": {"HSE06": 2.65, "HISS": 3.12, "TASK": 2.13, "r²SCAN": 1.97}, "+1/−1": {"HSE06": 2.44, "HISS": 2.9, "TASK": 1.99, "r²SCAN": 1.8}, "0/−1, which are never the lowest together in HSE06": {"HSE06": 2.22, "HISS": 2.69, "TASK": 1.85, "r²SCAN": 1.63}}, "passivated": {"+2/+1": {"HSE06": 1.11, "HISS": 1.49, "TASK": 0.57, "r²SCAN": 0.45}, "+1/0": {"HSE06": 1.5, "HISS": 1.97, "TASK": 1.03, "r²SCAN": 0.93}}}, "agreement_of_the_functionals": {"all_give_the_reaction_with_the_elements_one_sign": true}, "bare_at_mid-gap_in_HSE06": [{"charge": "+1", "net_spin_moment_mu_B": 0, "atoms": [{"atom": "Ga137", "bonds_angstrom": {"N121": 1.865, "N132": 1.881, "N124": 1.884}, "bond_angles_degrees": [116.4, 119.1, 120.2], "iao_charge": 0.93, "iao_charge_in_the_clean_stack": 0.71}], "largest_move_of_a_host_atom_angstrom": {"within 5 Å": 0.46, "beyond": 0.09}, "included_correction_for_periodic_images_eV": 0.11}], "passivated_in_HSE06": [{"charge": "+2", "net_spin_moment_mu_B": 0, "atoms": [{"atom": "Ge293", "bonds_angstrom": {"N121": 1.797, "N132": 1.812, "N124": 1.815}, "bond_angles_degrees": [117.5, 120.3, 121.0], "iao_charge": 1.31}], "new_bonds_angstrom": {"N121–Ge293": 1.8, "N124–Ge293": 1.82, "N132–Ge293": 1.81}, "largest_move_of_a_host_atom_angstrom": {"within 5 Å": 0.16, "beyond": 0.09}, "localised_orbitals": [{"eV": 2.71, "spin": "both", "filling": 0.0, "share_on_the_near_atoms": 0.76, "largest_shares": {"Ge293": 0.38, "N124": 0.1, "N121": 0.08, "N132": 0.08}}], "included_correction_for_periodic_images_eV": 0.44}, {"charge": "+1", "net_spin_moment_mu_B": 1, "atoms": [{"atom": "Ge293", "bonds_angstrom": {"N121": 1.882, "N132": 1.907, "N124": 1.91}, "bond_angles_degrees": [107.3, 110.5, 110.9], "iao_charge": 0.95}], "new_bonds_angstrom": {"N121–Ge293": 1.88, "N124–Ge293": 1.91, "N132–Ge293": 1.91}, "largest_move_of_a_host_atom_angstrom": {"within 5 Å": 0.13, "beyond": 0.07}, "hirshfeld_spins": {"Ge293": 0.5, "N124": 0.1, "N121": 0.09, "N132": 0.08}, "hyperfine_couplings_MHz": [{"atom": "Ge293", "isotope": "Ge-73", "isotropic": -368.0, "principal_values": [-416.2, -344.1, -343.9]}, {"atom": "N124", "isotope": "N-14", "isotropic": 23.5, "principal_values": [17.8, 17.9, 34.7]}, {"atom": "N121", "isotope": "N-14", "isotropic": 18.8, "principal_values": [13.7, 13.8, 29.1]}, {"atom": "N132", "isotope": "N-14", "isotropic": 18.4, "principal_values": [13.5, 13.6, 28.1]}], "localised_orbitals": [{"eV": 0.23, "spin": "up", "filling": 1.0, "share_on_the_near_atoms": 0.5, "largest_shares": {"Ge293": 0.25, "N5": 0.14, "N124": 0.07, "N1": 0.06}}, {"eV": 2.3, "spin": "down", "filling": 0.0, "share_on_the_near_atoms": 0.82, "largest_shares": {"Ge293": 0.45, "N124": 0.09, "N121": 0.08, "N132": 0.08}}], "included_correction_for_periodic_images_eV": 0.11}, {"charge": "0", "net_spin_moment_mu_B": 0, "atoms": [{"atom": "Ge293", "bonds_angstrom": {"N121": 1.997, "N124": 2.029, "N132": 2.037}, "bond_angles_degrees": [97.7, 101.2, 102.1], "iao_charge": 0.62}], "new_bonds_angstrom": {"N121–Ge293": 2.0, "N124–Ge293": 2.03, "N132–Ge293": 2.04}, "largest_move_of_a_host_atom_angstrom": {"within 5 Å": 0.05, "beyond": 0.02}, "localised_orbitals": [{"eV": 0.86, "spin": "both", "filling": 1.0, "share_on_the_near_atoms": 0.83, "largest_shares": {"Ge293": 0.42, "N124": 0.1, "N121": 0.09, "N132": 0.09}}], "included_correction_for_periodic_images_eV": 0.0, "near_atoms_angstrom": {"Ge293": [0.0, 0.0, 0.0], "N121": [-1.72, -0.52, -0.87], "N124": [0.4, 1.75, -0.94], "N132": [1.21, -1.3, -0.99], "Ga139": [2.98, -0.79, -0.4], "Ga142": [-2.1, -2.32, -0.11], "N272": [2.64, -0.93, 1.44], "Ga140": [2.18, 2.25, -0.35], "Ga138": [-0.87, 3.09, -0.19], "Ga136": [-3.12, 0.75, -0.28], "Ga144": [0.89, -3.14, -0.37], "Si201": [2.16, 0.39, 2.49], "Ga106": [-1.76, -0.51, -2.84], "Ga109": [0.41, 1.78, -2.9], "Ga117": [1.27, -1.27, -2.93], "N157": [2.1, 2.17, 1.76], "N240": [-1.48, -2.62, 1.84]}}], "charges_tried_and_not_held_with_the_passivant": {"r²SCAN": {"−1": "an electron lay in the stack's own empty states, wholly or in part", "−2": "an electron lay in the stack's own empty states, wholly or in part"}}, "run_times": ["r²SCAN relaxation in our DFT code, 6 runs (291 to 292 atoms): 60 to 238 s each on 16 vCPUs (AMD EPYC).", "search of the defect's forms with the learned potential PET-MAD, 2 runs (291 atoms): 207 to 215 s each on 16 vCPUs (Intel Xeon).", "r²SCAN single point with a search for lower states in our DFT code, 4 runs (291 to 292 atoms): 124 to 374 s each on 16 vCPUs (AMD EPYC, Intel Xeon).", "r²SCAN rough single points on the proposed forms in our DFT code, 3 runs (291 atoms): 73 to 371 s each on 16 vCPUs (AMD EPYC, Intel Xeon).", "HSE06 relaxation in our DFT code (292 atoms): 520 s on 16 vCPUs (AMD EPYC).", "HSE06 single point with a search for lower states in our DFT code (292 atoms): 599 s on 32 vCPUs (AMD EPYC).", "HSE06 relaxation in our DFT code, 3 runs (291 atoms): 26 to 31 s each on one H200.", "HSE06 single point with a search for lower states in our DFT code, 3 runs (291 atoms): 40 to 67 s each on one H200.", "HISS single point with a search for lower states in our DFT code, 3 runs (291 atoms): 64 to 103 s each on one H200.", "HISS single point with a search for lower states in our DFT code (292 atoms): 620 s on 32 vCPUs (AMD EPYC).", "TASK single point with a search for lower states in our DFT code, 4 runs (291 to 292 atoms): 135 to 560 s each on 16 vCPUs (AMD EPYC, Intel Xeon).", "r²SCAN relaxation in our DFT code, 7 runs (291 atoms): 12 to 23 s each on one H100.", "r²SCAN single point with a search for lower states in our DFT code, 3 runs (291 atoms): 14 to 25 s each on one H100.", "HSE06 relaxation in our DFT code, 3 runs (291 atoms): 17 to 35 s each on one H100.", "HSE06 single point with a search for lower states in our DFT code, 3 runs (291 atoms): 41 to 76 s each on one H100.", "HISS single point with a search for lower states in our DFT code, 3 runs (291 atoms): 58 to 99 s each on one H100.", "TASK single point with a search for lower states in our DFT code, 3 runs (291 atoms): 13 to 19 s each on one H100."]}